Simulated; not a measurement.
{"formula": "Sn3TeSe6", "space_group": "P2_1/m", "property": "Mössbauer parameters", "of": {"nucleus": "119Sn"}, "method": {"name": "r²SCAN+rVV10", "program": "dft", "known_error": "These runs use's own PAW data, which differ from the ground state's."}, "notes": ["The parameters are for atoms at rest. Velocities are for the γ ray of 23.87 keV. The splitting has the sign of eQVzz, for the excited level's tabulated quadrupole moment Q of −132 mb (Stone, IAEA, INDC(NDS)-0833, 2021). A site's number counts its element's sites in the structure's order.", "The isomer shift is against CaSnO₃ or SnO₂, from the density at the nucleus by a straight line that is fitted to the measured shifts of 27 sites. How well it ranks similar crystals hasn't been tested.", "Spin–orbit coupling is left out, which can move the gradients at and beside Sn and Te. In our tests it moved some heavy elements' by next to nothing, and Bi's in Bi₂Se₃ by over half."], "caution": "The crystal's structure or ground state is in some doubt; see the notes after the results.", "structure": {"cell": {"a": 10.76, "b": 3.954, "c": 13.237, "beta": 96.89}, "sites": [["Sn", "2e", 0.0518, 0.25, 0.1604], ["Sn", "2e", 0.4437, 0.25, 0.664], ["Sn", "2e", 0.8581, 0.25, 0.4348], ["Te", "2e", 0.6657, 0.25, 0.9461], ["Se", "2e", 0.0985, 0.25, 0.4154], ["Se", "2e", 0.1533, 0.25, 0.9767], ["Se", "2e", 0.1926, 0.25, 0.7049], ["Se", "2e", 0.4993, 0.25, 0.134], ["Se", "2e", 0.6269, 0.25, 0.4782], ["Se", "2e", 0.7682, 0.25, 0.7756]], "relaxed_in": "r²SCAN+rVV10", "starting_structure": "a calculated one from the Alexandria database"}, "values": {"sites": {"Sn1": {"isomer_shift_mm_per_s": 3.45, "quadrupole_splitting_mm_per_s": 0.92, "Vzz_1e21_V_per_m2": -11.1, "asymmetry": 0.01, "Vzz_axis": "at 37° to its shortest bond (to Se)"}, "Sn2": {"isomer_shift_mm_per_s": 3.46, "quadrupole_splitting_mm_per_s": 0.86, "Vzz_1e21_V_per_m2": -9.98, "asymmetry": 0.47, "Vzz_axis": "at 52° to its shortest bond (to Se)"}, "Sn3": {"isomer_shift_mm_per_s": 1.46, "quadrupole_splitting_mm_per_s": 0.76, "Vzz_1e21_V_per_m2": -9.15, "asymmetry": 0.18, "Vzz_axis": "towards a neighbouring Se"}}, "mean_isomer_shift_mm_per_s": 2.79}, "ground_state": {"method": "r²SCAN+rVV10", "program": "dft", "energy_above_hull_meV_per_atom": 105, "magnetic_order": "none"}, "notes_on_the_results": {"notes": ["By Löwdin's projections in the DFT code, Sn1's valence shell holds 1.86 s and 1.80 p electrons, of which the p orbital along the axis of Vzz holds 0.69 electrons, and the two across it 0.56 each on average; Sn2's valence shell holds 1.85 s and 1.80 p electrons, of which the p orbital along the axis of Vzz holds 0.69 electrons, and the two across it 0.56 each on average; Sn3's valence shell holds 1.27 s and 2.07 p electrons, of which the p orbital along the axis of Vzz holds 0.70 electrons, and the two across it 0.68 each on average. These counts move charge from anions to cations, so they compare only between sites with like neighbours, and to about 0.03 electron. In our tests an imbalance of under 0.2 electron followed the gradient poorly. In a few test crystals an s electron was worth about +3.6 mm/s of shift, and a p electron −0.4.", "The remaining notes are on the crystal's structure and ground state.", "The ground state's bands, in r²SCAN+rVV10, touch or overlap only slightly, and that functional can close a real gap."]}, "run_times": {"this_property": ["r²SCAN+rVV10 single point with electric field gradients (20 atoms, 320 k-points): 87 s on 16 vCPUs (Intel Xeon).", "r²SCAN+rVV10 single point with electric field gradients on a coarser k-mesh as a check (20 atoms, 162 k-points): 96 s on 4 vCPUs (Intel Xeon).", "r²SCAN+rVV10 single point (20 atoms, 80 k-points): 26 s on 16 vCPUs (AMD EPYC).", "Together these used 37 vCPU-minutes."]}}